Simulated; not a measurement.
{"material": "Fd-3m LaMg₂(110) on Pnma NiGe(101)", "family": "joints between two conductors", "design": {"substrate": "NiGe", "film": "LaMg2", "fit": 1}, "method": "One abrupt interface between two stoichiometric slabs in vacuum, at 0 K, with the film strained to the substrate. Each crystal was relaxed beforehand in r²SCAN+rVV10 in VASP. The learned potential PET-MAD ranked its faces and endings, and with D3 chose the arrangement, and but for a ferromagnet set the film's thinning and inner displacements and each slab's far face, which DFT holds as they are. r²SCAN+rVV10 in our DFT code (PAW, 480 eV, dipole correction) relaxed up to 6 Å on each side of the interface, and the same atoms of each slab alone, for up to three pairs of endings. The values are those of the pair with the highest work of separation less what its two cuts cost in the potential.", "check_against_measurements": {"summary": "The works were compared with published values for 30 pairs. The 6 pairs of solid elements, whose values rest on estimated surface energies, were 0.27 J/m² off (root mean square), but the 24 of a metal on a carbide, nitride or boride, mostly measured as liquid drops and then raised by 28% (the median by which the solid metals' calculated surface energies exceed their liquids' measured surface tensions), were 1.3 J/m² too high on average, and their differences hardly beat predicting none (1.15 against 1.26 J/m²). The work functions of 41 faces, nearly all of elements, were 0.31 eV off, and 0.11 eV too low on average. Works between other compounds, and the distance, are unchecked. About a fifth of the library was added after this comparison: most of its magnets, ordered alloys and semimetals, every crystal of over 24 atoms, and those with Pr, Nd or a noble gas.", "properties": {"work of separation": {"bar": "missed, with an error in a change of 1.18 J/m², against a bar of 0.45 and 1.44 for predicting no change", "least_change_taken_as_resolved": "1.45 J/m²"}, "contact potential": {"bar": "missed, with an error in a change of 0.41 eV, against a bar of 0.30 and 0.82 for predicting no change", "least_change_taken_as_resolved": "0.45 eV"}}}, "known_limit": "Where a line on other endings gives only their values, their warnings weren't printed. Such an ending may have a field, charge in its bands, next to no gap or rearranged atoms, as about half of those in a test of junctions did.", "warnings": ["Nothing tests whether the two crystals would react, or whether this interface could be grown. Other faces, endings or oxygen contents can give very different values."], "caution": "Some of these results are doubtful; see the notes after them.", "substrate": {"formula": "NiGe", "space_group": "Pnma", "lattice_lengths_A": [5.315, 3.426, 5.777], "face": "(101)", "cells_in_the_ending": 1, "outer_planes_before_relaxing": "Ge, Ni₂Ge at 0.8 Å, Ni₂Ge at 2.3 Å", "bare_work_function_eV": 4.98}, "film": {"formula": "LaMg2", "space_group": "Fd-3m", "lattice_lengths_A": [8.759, 8.759, 8.759], "face": "(110)", "cells_in_the_ending": 1, "outer_planes_before_relaxing": "Mg₂, La₂Mg₂ at 1.5 Å", "bare_work_function_eV": 3.68}, "fit": "3 cells of LaMg₂(110) on 6 of NiGe(101), with [001] along [1-1-1], in 161.4 Å² and 216 atoms; the film is strained by +1.6% and −2.4% in the plane and +0.3% along its normal", "values": {"work_of_separation_J_per_m2": 2.54, "shortest_distance_across_A": 2.48, "contact_potential_eV": -1.3}, "standard_errors": {"work_of_separation_J_per_m2": 0.01, "contact_potential_eV": 0.24, "shortest_distance_across_A": 0.03}, "definitions": {"work_of_separation_J_per_m2": "The energy to part the interface into two relaxed slabs, with the film still strained.", "shortest_distance_across_A": "The shortest distance between an atom of the substrate and one of the film.", "contact_potential_eV": "The film's work function less the substrate's, on the bare faces that join.", "standard_errors": "Rough allowances for tied endings, a field in a slab or charge in r²SCAN's bands. They aren't statistical, and leave out the method's own error."}, "search": ["the learned potential PET-MAD, with D3's dispersion, relaxed 64 placings of 6 pairs of endings, and has a work of separation of 2.65 J/m² for this one", "NiGe ends, before relaxing and in one cell of its face, in Ge, Ni₂Ge at 0.8 Å, Ni₂Ge at 2.3 Å", "LaMg₂ ends, before relaxing and in one cell of its face, in Mg₂, La₂Mg₂ at 1.5 Å"], "other_endings": ["in the same DFT with LaMg₂ ending in La₂Mg₂, Mg₂ at 1.5 Å, which ranks 0.01 J/m² behind: contact potential −1.79 eV and work of separation 2.53 J/m²", "in the same DFT with LaMg₂ ending in Mg, La₂Mg₂ at 1.5 Å, which ranks 0.03 J/m² behind: contact potential −1.45 eV and work of separation 2.51 J/m²", "another pair of endings ties with the first, in this ranking or in the potential's alone, so its values could have come first"], "bonding": "shortest distance across 2.48 Å (Mg–Ni, the film's atom first); contacts within 1.17 times their covalent radii and 0.7 Å of both atoms' shortest: Mg–Ni 10.5 per nm² at 2.48–3.05 Å, Mg–Ge 14.3 per nm² at 2.52–3.00 Å, La–Ge 6.2 per nm² at 2.96–3.25 Å, La–Ni 3.1 per nm² at 3.11–3.50 Å", "structure": {"cell_A": [[3.426, 7.85, 0.0], [-17.129, 7.85, 0.0], [0.0, 0.0, 35.84]], "symbols": "Ge Ge Ni Ni Ni Ni Ge Ge Ge Ge Ni Ni Ni Ni Ge Ge Ge Ge Ni Ni Ni Ni Ge Ge Ge Ge Ni Ni Ni Ni Ge Ge Ge Ge Ni Ni Ni Ni Ge Ge Ge Ge Ni Ni Ni Ni Ge Ge Ge Ge Ni Ni Ni Ni Ge Ge Ge Ge Ni Ni Ni Ni Ge Ge Ge Ge Ni Ni Ni Ni Ge Ge Ge Ge Ni Ni Ni Ni Ge Ge Ge Ge Ni Ni Ni Ni Ge Ge Ge Ge Ni Ni Ni Ni Ge Ge Ge Ge Ni Ni Ni Ni Ge Ge Ge Ge Ni Ni Ni Ni Ge Ge Ge Ge Ni Ni Ni Ni Ge Ge Ge Ge Ni Ni Ni Ni Ge Ge Ge Ge Ni Ni Ni Ni Ge Ge Ge Ge Ni Ni Ni Ni Ge Ge La La Mg Mg Mg Mg La La Mg Mg Mg Mg La La Mg Mg Mg Mg La La Mg Mg Mg Mg La La Mg Mg Mg Mg La La Mg Mg Mg Mg La La Mg Mg Mg Mg La La Mg Mg Mg Mg La La Mg Mg Mg Mg La La Mg Mg Mg Mg La La Mg Mg Mg Mg La La Mg Mg Mg Mg", "substrate_atoms": 144, "positions_from_the_learned_potential_A": [[-12.85, 11.97, 6.85], [-12.84, 8.66, 7.44], [-11.13, 10.34, 7.6], [-12.85, 14.19, 7.77], [-11.13, 8.0, 9.05], [-12.85, 11.85, 9.19], [-11.13, 13.51, 9.19], [-11.13, 10.31, 9.89], [-12.85, 8.22, 10.71], [-12.84, 12.88, 11.4], [-14.56, 6.68, 11.48], [-12.85, 10.56, 11.54], [-11.15, 12.29, 13.02], [-12.84, 8.3, 13.01], [-11.1, 9.97, 13.14], [-14.58, 6.78, 13.83], [-12.88, 12.52, 14.65], [-12.76, 9.32, 15.16], [-11.1, 11.01, 15.4], [-12.92, 14.85, 15.43], [-11.38, 8.92, 17.04], [-13.02, 12.48, 16.96], [-11.45, 14.19, 17.21], [-11.08, 11.25, 17.78], [-9.42, 11.97, 6.85], [-9.42, 8.66, 7.44], [-7.71, 10.34, 7.6], [-12.85, 6.34, 7.77], [-7.71, 8.0, 9.05], [-9.42, 11.85, 9.19], [-11.13, 5.66, 9.19], [-7.71, 10.31, 9.89], [-9.42, 8.22, 10.71], [-9.42, 12.88, 11.4], [-11.13, 6.68, 11.48], [-9.42, 10.56, 11.54], [-7.7, 12.27, 13.01], [-9.41, 8.32, 13.07], [-7.72, 9.96, 13.15], [-11.14, 6.76, 13.77], [-9.41, 12.53, 14.64], [-9.41, 9.32, 15.49], [-7.7, 11.0, 15.37], [-12.8, 6.99, 15.41], [-7.4, 8.99, 16.94], [-9.51, 12.82, 16.93], [-11.04, 6.5, 16.98], [-7.8, 11.43, 17.74], [-6.0, 11.97, 6.85], [-5.99, 8.66, 7.44], [-4.28, 10.34, 7.6], [-9.42, 6.34, 7.77], [-4.28, 8.0, 9.05], [-6.0, 11.85, 9.19], [-7.71, 5.66, 9.19], [-4.28, 10.31, 9.89], [-5.99, 8.22, 10.71], [-9.42, 5.03, 11.4], [-7.7, 6.68, 11.48], [-6.0, 10.56, 11.54], [-7.7, 4.43, 12.98], [-5.98, 8.29, 13.02], [-4.27, 9.97, 13.13], [-7.67, 6.77, 13.8], [-9.38, 4.64, 14.61], [-5.92, 9.32, 15.18], [-4.26, 10.96, 15.54], [-9.42, 6.99, 15.35], [-4.17, 8.59, 16.82], [-9.34, 4.77, 16.91], [-7.86, 6.64, 17.1], [-5.43, 10.25, 17.78], [-6.0, 4.12, 6.85], [-2.57, 8.66, 7.44], [-4.28, 2.49, 7.6], [-6.0, 6.34, 7.77], [-0.86, 8.0, 9.05], [-6.0, 4.0, 9.19], [-4.28, 5.66, 9.19], [-4.28, 2.46, 9.89], [-2.57, 8.22, 10.71], [-5.99, 5.03, 11.4], [-4.28, 6.68, 11.48], [-2.57, 10.56, 11.54], [-4.25, 4.44, 13.06], [-2.55, 8.3, 13.02], [-4.28, 2.14, 13.17], [-4.25, 6.76, 13.83], [-6.02, 4.69, 14.62], [-2.6, 9.27, 15.18], [-4.37, 3.15, 15.55], [-5.97, 7.02, 15.49], [-1.05, 8.76, 16.87], [-6.19, 4.83, 16.89], [-4.3, 6.05, 17.02], [-2.48, 10.44, 17.67], [0.85, 4.12, 6.85], [-16.27, 8.66, 7.44], [-14.56, 10.34, 7.6], [0.86, 6.34, 7.77], [-14.56, 8.0, 9.05], [0.86, 4.0, 9.19], [-14.56, 13.51, 9.19], [-14.56, 10.31, 9.89], [-16.27, 8.22, 10.71], [0.86, 5.03, 11.4], [2.57, 6.68, 11.48], [0.86, 2.71, 11.54], [-14.55, 12.27, 12.98], [-16.29, 8.31, 13.03], [-14.57, 9.96, 13.14], [2.53, 6.78, 13.79], [0.88, 4.68, 14.58], [-16.29, 9.35, 15.25], [-14.53, 10.94, 15.45], [0.85, 7.08, 15.44], [-14.55, 8.5, 16.48], [0.83, 4.94, 16.81], [2.59, 6.51, 17.22], [-13.57, 10.17, 17.65], [-2.57, 4.12, 6.85], [0.86, 8.66, 7.44], [-0.85, 2.49, 7.6], [-2.57, 6.34, 7.77], [2.57, 8.0, 9.05], [-2.57, 4.0, 9.19], [-0.86, 5.66, 9.19], [-0.86, 2.46, 9.89], [0.86, 8.22, 10.71], [-2.57, 5.03, 11.4], [-0.85, 6.68, 11.48], [-2.57, 2.71, 11.54], [-0.9, 4.44, 13.02], [0.82, 8.33, 13.06], [-0.87, 2.12, 13.14], [-0.87, 6.75, 13.83], [-2.58, 4.65, 14.79], [-2.63, 1.52, 15.35], [-0.83, 3.15, 15.37], [-2.56, 6.96, 15.52], [-0.8, 0.93, 16.81], [-2.18, 4.81, 17.12], [-0.58, 6.6, 17.39], [-0.35, 3.16, 17.68], [-13.34, 15.25, 28.85], [-11.35, 11.82, 28.85], [-14.06, 9.61, 28.98], [0.22, 3.07, 28.99], [-13.51, 6.94, 27.63], [-14.59, 12.28, 27.62], [-12.17, 10.02, 26.12], [-15.94, 9.21, 26.12], [1.94, 7.0, 25.98], [-12.34, 13.54, 25.99], [-14.62, 12.23, 24.52], [-13.48, 7.0, 24.52], [-13.38, 15.18, 22.89], [-11.36, 11.85, 22.88], [-14.11, 9.57, 23.06], [0.22, 3.06, 23.01], [-13.53, 6.97, 21.39], [-14.66, 12.24, 21.55], [-12.17, 10.07, 20.33], [-16.01, 8.87, 19.2], [1.8, 7.05, 19.84], [-12.37, 13.4, 19.77], [-14.96, 12.06, 18.75], [-12.98, 7.44, 18.51], [-1.92, 10.02, 28.85], [0.07, 6.59, 28.85], [-2.64, 4.38, 28.98], [-5.49, 5.69, 28.99], [-2.09, 1.7, 27.63], [-3.17, 7.05, 27.62], [-0.75, 4.78, 26.12], [-4.52, 3.98, 26.12], [-3.77, 9.62, 25.98], [-0.92, 8.3, 25.99], [-3.2, 7.0, 24.52], [-2.06, 1.77, 24.52], [-1.87, 10.02, 23.05], [0.14, 6.72, 22.93], [-2.62, 4.42, 23.03], [-5.46, 5.74, 22.99], [-1.98, 1.87, 21.36], [-3.16, 7.11, 21.5], [-0.82, 4.88, 20.05], [-4.46, 4.33, 19.77], [-3.71, 9.74, 20.14], [-0.82, 8.55, 20.05], [-2.79, 7.3, 18.56], [-2.69, 2.24, 18.07], [-7.63, 12.63, 28.85], [-5.64, 9.2, 28.85], [-8.35, 6.99, 28.98], [-11.2, 8.31, 28.99], [-7.8, 4.32, 27.63], [-8.88, 9.67, 27.62], [-6.46, 7.4, 26.12], [-10.23, 6.6, 26.12], [-9.48, 12.23, 25.98], [-6.63, 10.92, 25.99], [-8.91, 9.61, 24.52], [-7.77, 4.38, 24.52], [-7.66, 12.55, 22.99], [-5.64, 9.26, 23.05], [-8.32, 6.99, 23.01], [-11.19, 8.23, 23.05], [-7.73, 4.41, 21.62], [-8.93, 9.52, 21.49], [-6.15, 7.48, 19.34], [-10.17, 6.41, 19.92], [-9.48, 12.19, 19.88], [-6.63, 10.85, 20.19], [-9.29, 9.2, 18.56], [-7.66, 4.55, 18.84]], "relaxed_positions_A": [[-12.85, 11.97, 6.85], [-12.84, 8.66, 7.44], [-11.13, 10.34, 7.6], [-12.85, 14.19, 7.77], [-11.13, 8.0, 9.05], [-12.85, 11.85, 9.19], [-11.13, 13.51, 9.19], [-11.13, 10.31, 9.89], [-12.85, 8.22, 10.71], [-12.84, 12.88, 11.4], [-14.56, 6.68, 11.48], [-12.85, 10.56, 11.54], [-11.15, 12.26, 13.01], [-12.84, 8.25, 13.0], [-11.1, 9.94, 13.14], [-14.58, 6.74, 13.84], [-12.89, 12.51, 14.64], [-12.76, 9.27, 15.15], [-11.13, 10.98, 15.4], [-12.94, 14.83, 15.42], [-11.36, 8.85, 17.0], [-13.05, 12.42, 16.96], [-11.47, 14.14, 17.15], [-11.1, 11.2, 17.79], [-9.42, 11.97, 6.85], [-9.42, 8.66, 7.44], [-7.71, 10.34, 7.6], [-12.85, 6.34, 7.77], [-7.71, 8.0, 9.05], [-9.42, 11.85, 9.19], [-11.13, 5.66, 9.19], [-7.71, 10.31, 9.89], [-9.42, 8.22, 10.71], [-9.42, 12.88, 11.4], [-11.13, 6.68, 11.48], [-9.42, 10.56, 11.54], [-7.71, 12.23, 12.99], [-9.41, 8.29, 13.04], [-7.72, 9.93, 13.16], [-11.13, 6.72, 13.78], [-9.41, 12.5, 14.64], [-9.4, 9.31, 15.48], [-7.68, 10.98, 15.38], [-12.8, 6.95, 15.42], [-7.41, 8.93, 16.94], [-9.52, 12.76, 16.94], [-11.04, 6.44, 17.0], [-7.79, 11.37, 17.77], [-6.0, 11.97, 6.85], [-5.99, 8.66, 7.44], [-4.28, 10.34, 7.6], [-9.42, 6.34, 7.77], [-4.28, 8.0, 9.05], [-6.0, 11.85, 9.19], [-7.71, 5.66, 9.19], [-4.28, 10.31, 9.89], [-5.99, 8.22, 10.71], [-9.42, 5.03, 11.4], [-7.7, 6.68, 11.48], [-6.0, 10.56, 11.54], [-7.7, 4.4, 12.96], [-5.98, 8.26, 13.01], [-4.27, 9.94, 13.13], [-7.68, 6.74, 13.81], [-9.37, 4.63, 14.6], [-5.93, 9.29, 15.18], [-4.25, 10.91, 15.53], [-9.43, 6.99, 15.36], [-4.16, 8.54, 16.82], [-9.35, 4.7, 16.9], [-7.84, 6.58, 17.09], [-5.44, 10.17, 17.81], [-6.0, 4.12, 6.85], [-2.57, 8.66, 7.44], [-4.28, 2.49, 7.6], [-6.0, 6.34, 7.77], [-0.86, 8.0, 9.05], [-6.0, 4.0, 9.19], [-4.28, 5.66, 9.19], [-4.28, 2.46, 9.89], [-2.57, 8.22, 10.71], [-5.99, 5.03, 11.4], [-4.28, 6.68, 11.48], [-2.57, 10.56, 11.54], [-4.26, 4.4, 13.03], [-2.56, 8.26, 13.0], [-4.28, 2.1, 13.17], [-4.25, 6.71, 13.82], [-6.02, 4.66, 14.61], [-2.59, 9.22, 15.18], [-4.4, 3.1, 15.55], [-5.95, 6.99, 15.47], [-1.06, 8.71, 16.92], [-6.2, 4.78, 16.87], [-4.32, 6.03, 17.02], [-2.52, 10.4, 17.66], [0.85, 4.12, 6.85], [-16.27, 8.66, 7.44], [-14.56, 10.34, 7.6], [0.86, 6.34, 7.77], [-14.56, 8.0, 9.05], [0.86, 4.0, 9.19], [-14.56, 13.51, 9.19], [-14.56, 10.31, 9.89], [-16.27, 8.22, 10.71], [0.86, 5.03, 11.4], [2.57, 6.68, 11.48], [0.86, 2.71, 11.54], [-14.55, 12.23, 12.96], [-16.28, 8.28, 13.01], [-14.56, 9.92, 13.13], [2.54, 6.74, 13.78], [0.88, 4.64, 14.57], [-16.3, 9.32, 15.23], [-14.53, 10.89, 15.43], [0.88, 7.03, 15.43], [-14.56, 8.46, 16.46], [0.88, 4.89, 16.81], [2.59, 6.48, 17.24], [-13.6, 10.14, 17.65], [-2.57, 4.12, 6.85], [0.86, 8.66, 7.44], [-0.85, 2.49, 7.6], [-2.57, 6.34, 7.77], [2.57, 8.0, 9.05], [-2.57, 4.0, 9.19], [-0.86, 5.66, 9.19], [-0.86, 2.46, 9.89], [0.86, 8.22, 10.71], [-2.57, 5.03, 11.4], [-0.85, 6.68, 11.48], [-2.57, 2.71, 11.54], [-0.9, 4.39, 13.0], [0.83, 8.29, 13.05], [-0.87, 2.08, 13.14], [-0.87, 6.71, 13.84], [-2.59, 4.62, 14.75], [-2.66, 1.48, 15.39], [-0.85, 3.11, 15.36], [-2.56, 6.91, 15.52], [-0.78, 0.89, 16.8], [-2.25, 4.73, 17.08], [-0.64, 6.5, 17.27], [-0.39, 3.15, 17.66], [-13.32, 15.25, 29.02], [-11.33, 11.82, 29.02], [-14.05, 9.61, 29.15], [0.23, 3.07, 29.16], [-13.5, 6.94, 27.8], [-14.58, 12.28, 27.8], [-12.16, 10.02, 26.29], [-15.92, 9.21, 26.29], [1.95, 7.0, 26.16], [-12.33, 13.53, 26.17], [-14.61, 12.23, 24.7], [-13.47, 7.0, 24.7], [-13.36, 15.16, 22.94], [-11.3, 11.91, 23.04], [-14.1, 9.57, 23.19], [0.21, 3.05, 23.14], [-13.49, 6.97, 21.48], [-14.67, 12.21, 21.64], [-12.21, 10.03, 20.32], [-16.03, 8.9, 19.27], [1.82, 7.0, 19.91], [-12.36, 13.4, 19.77], [-14.95, 12.06, 18.81], [-13.01, 7.39, 18.51], [-1.9, 10.02, 29.02], [0.09, 6.59, 29.02], [-2.63, 4.37, 29.15], [-5.48, 5.69, 29.16], [-2.08, 1.7, 27.8], [-3.16, 7.05, 27.8], [-0.74, 4.78, 26.29], [-4.5, 3.98, 26.29], [-3.76, 9.61, 26.16], [-0.91, 8.3, 26.17], [-3.19, 7.0, 24.7], [-2.05, 1.76, 24.7], [-1.9, 9.96, 23.19], [0.16, 6.72, 23.1], [-2.61, 4.41, 23.15], [-5.43, 5.73, 23.12], [-2.0, 1.84, 21.48], [-3.17, 7.08, 21.59], [-0.86, 4.83, 20.06], [-4.45, 4.27, 19.76], [-3.71, 9.74, 20.19], [-0.84, 8.5, 20.14], [-2.8, 7.28, 18.59], [-2.63, 2.06, 18.2], [-7.61, 12.63, 29.02], [-5.62, 9.2, 29.02], [-8.34, 6.99, 29.15], [-11.19, 8.31, 29.16], [-7.79, 4.32, 27.8], [-8.87, 9.67, 27.8], [-6.45, 7.4, 26.29], [-10.21, 6.59, 26.29], [-9.47, 12.23, 26.16], [-6.62, 10.92, 26.17], [-8.9, 9.61, 24.7], [-7.76, 4.38, 24.7], [-7.68, 12.53, 23.14], [-5.6, 9.3, 23.16], [-8.32, 6.99, 23.16], [-11.19, 8.25, 23.19], [-7.71, 4.45, 21.69], [-8.92, 9.49, 21.58], [-6.17, 7.45, 19.42], [-10.19, 6.39, 19.99], [-9.49, 12.15, 19.89], [-6.63, 10.84, 20.25], [-9.3, 9.17, 18.59], [-7.69, 4.51, 18.85]], "largest_force_eV_per_A": 0.062}, "notes_on_the_results": {"warnings": ["The interface has rearranged, moving an atom of Ge in NiGe by 1.8 Å. The work includes that, and another search could end elsewhere."]}, "run_times": ["structure search with the learned potential PET-MAD and D3 (216 atoms): 468 s on 16 vCPUs (Intel Xeon).", "r²SCAN+rVV10 relaxation of a slab in our DFT code, 7 runs (72 to 216 atoms): 86 to 1,236 s each on 16 vCPUs (AMD EPYC).", "r²SCAN+rVV10 single point of a slab in our DFT code, 3 runs (216 atoms): 283 to 350 s each on 60 vCPUs (AMD EPYC).", "r²SCAN+rVV10 single point of a slab in our DFT code, 4 runs (72 to 144 atoms): 66 to 222 s each on 16 vCPUs (AMD EPYC)."]}